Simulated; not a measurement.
{"formula": "Zr2Co2Pd", "space_group": "P4/mbm", "property": "altermagnetism and spin splitting", "method": {"name": "r²SCAN", "program": "The DFT code and BoltzTraP2 26.3.1", "known_error": "Its classing of a given order agreed with a second analysis for all 137 antiferromagnets in our tests, and r²SCAN overstated the largest splitting by 40% in the one metal that we set against photoemission (Yang et al., arXiv:2405.12575)."}, "notes": ["The remaining notes are on the crystal's structure and ground state.", "r²SCAN puts the magnetic metals Cr, Fe and Co too low in energy beside many of their compounds, so one that has been made can seem unstable, most of all where that element is among its competing phases.", "r²SCAN can give a metal moments that are too large, or that the real one lacks, and can choose the wrong order."], "caution": "The crystal's structure or ground state is in some doubt; see the notes after the results.", "structure": {"cell": {"a": 6.99, "c": 3.276}, "sites": [["Zr", "4g", 0.1797, 0.6797, 0], ["Co", "4h", 0.3814, 0.8814, 0.5], ["Pd", "2b", 0, 0, 0.5]], "relaxed_in": "r²SCAN", "starting_structure": "a calculated one from the Alexandria database"}, "values": {"is_altermagnet": true, "largest_spin_moment_within_a_sphere_μB": 1.16, "wave_type": "d", "mean_splitting_in_the_top_1_eV_of_filled_states_eV": 0.057, "mean_splitting_in_the_bottom_1_eV_of_empty_states_eV": 0.063, "largest_splitting_in_those_filled_states_eV": 0.496, "largest_spin_polarisation_of_a_current_percent": 56, "is_clearly_below_other_sorts_of_order": false, "best_other_order_less_best_altermagnet_meV_per_magnetic_atom": 1.7}, "ground_state": {"method": "r²SCAN", "program": "dft", "energy_above_hull_meV_per_atom": 85, "magnetic_order": "antiferromagnetic", "kind_of_order_is_decided_in_this_method": false}, "notes_on_the_results": {"notes": ["In the calculated order, spins are parallel out to 3.28 Å, and opposed in all of the Co–Co pairs at 3.95 Å and in none at 4.03 Å. The real crystal's pattern can be another.", "It is an altermagnet, of d-wave type. No translation or inversion takes one spin's atoms to the other's, but a fourfold rotation does. So the two spins' bands are split, with a sign that changes across two surfaces through Γ. Of the orders that were searched, the best that isn't an altermagnet lies within 4 meV per Co of it, which is too close to rank. An order that alternates from cell to cell is no altermagnet. For each of the 5 distinct ways to double the cell, the one that is most like this order was also run, with no atom moved from this order's own relaxed structure. The lowest of those, which alternates across the (100) planes, lies 8.3 meV per Co higher. The energy that is given for the best other order counts the lowest of the doubled cells too.", "The splittings leave out spin–orbit coupling, and are between each band and the same band of the other spin at its k-point. A mean splitting is over a mesh of 1,009 k-points that is skewed to keep off the planes where symmetry allows no splitting. The largest splitting found in the top 1 eV of the filled states is 0.50 eV, between −0.05 and +0.44 eV from the Fermi level, at a point near k = (0.35, 0.22, 0.32). Bands are paired in order of energy, which understates a splitting where they cross. By BoltzTraP2, at 300 K and with one relaxation time for both spins, a current is polarised by up to 56%, one way along [1 1 0] and the other way along [1 −1 0]. Here k is in the reciprocal axes of the conventional cell.", "The remaining notes are on the crystal's structure and ground state.", "The magnetic order is undecided, since the lowest states are too close to rank with confidence."]}, "run_times": {"this_property": ["r²SCAN single point with band energies (10 atoms, 550 k-points, bands at 504 k-points, spin-polarised): 42 s on 16 vCPUs (AMD EPYC).", "BoltzTraP2, band interpolation and Boltzmann transport for one spin (10 atoms, 10 bands, 224 irreducible k-points): 3 s on 16 vCPUs (AMD EPYC).", "r²SCAN single point (10 atoms, 320 k-points, spin-polarised): 55 s on 4 vCPUs (Intel Xeon).", "r²SCAN single point, 5 runs (20 atoms, 160 k-points, spin-polarised): 22 to 38 s each on 16 vCPUs (AMD EPYC), summing to 2.4 min.", "Together these used 55 vCPU-minutes."]}}